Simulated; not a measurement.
{"formula": "C6H14N8O4", "space_group": "P2_1/c", "property": "electric field gradients and quadrupole couplings", "method": {"name": "r²SCAN+rVV10", "program": "dft", "known_error": "In our tests on 74 crystals, 83 quadrupole couplings of various elements lay typically 10% from the measured ones, and within 25% four times in five, though small ones can be far off."}, "notes": ["The gradients are for atoms at rest. Vzz is the tensor's principal value of largest size. A coupling is the size of eQVzz/h, for the isotope's tabulated quadrupole moment Q (Stone, IAEA, INDC(NDS)-0833, 2021). A site's number counts its element's sites in the structure's order.", "Our tests had no ²H, and no ¹⁴N in a molecule. Where water or a CH₃, NH₃ or NH₄ group turns, a measured coupling is an average, and can be far smaller.", "The remaining notes are on the crystal's structure and ground state.", "In a crystal of molecules, the gap in r²SCAN+rVV10 was typically 35 to 45% narrower than by G₀W₀ in our tests."], "caution": "The crystal's structure or ground state is in some doubt; see the notes after the results.", "values": {"sites": {"C1": {"Vzz_1e21_V_per_m2": 3.46, "asymmetry": 0.49}, "C2": {"Vzz_1e21_V_per_m2": 3.48, "asymmetry": 0.56}, "C3": {"Vzz_1e21_V_per_m2": 2.68, "asymmetry": 0.18}, "H1": {"Vzz_1e21_V_per_m2": 2.89, "asymmetry": 0.23, "isotope": "2H", "quadrupole_coupling_size_MHz": 0.2, "highest_NQR_line_MHz": 0.161}, "H2": {"Vzz_1e21_V_per_m2": 2.81, "asymmetry": 0.23, "isotope": "2H", "quadrupole_coupling_size_MHz": 0.195, "highest_NQR_line_MHz": 0.157}, "H3": {"Vzz_1e21_V_per_m2": 2.82, "asymmetry": 0.22, "isotope": "2H", "quadrupole_coupling_size_MHz": 0.195, "highest_NQR_line_MHz": 0.157}, "H4": {"Vzz_1e21_V_per_m2": 2.66, "asymmetry": 0.27, "isotope": "2H", "quadrupole_coupling_size_MHz": 0.184, "highest_NQR_line_MHz": 0.15}, "H5": {"Vzz_1e21_V_per_m2": 3.45, "asymmetry": 0.16, "isotope": "2H", "quadrupole_coupling_size_MHz": 0.239, "highest_NQR_line_MHz": 0.188}, "H6": {"Vzz_1e21_V_per_m2": 3.51, "asymmetry": 0.15, "isotope": "2H", "quadrupole_coupling_size_MHz": 0.243, "highest_NQR_line_MHz": 0.191}, "H7": {"Vzz_1e21_V_per_m2": 3.44, "asymmetry": 0.17, "isotope": "2H", "quadrupole_coupling_size_MHz": 0.238, "highest_NQR_line_MHz": 0.189}, "O1": {"Vzz_1e21_V_per_m2": -11.8, "asymmetry": 0.68, "isotope": "17O", "quadrupole_coupling_size_MHz": 7.33, "highest_NQR_line_MHz": 2.04}, "O2": {"Vzz_1e21_V_per_m2": -11.7, "asymmetry": 0.75, "isotope": "17O", "quadrupole_coupling_size_MHz": 7.22, "highest_NQR_line_MHz": 1.99}, "N1": {"Vzz_1e21_V_per_m2": -7.44, "asymmetry": 0.49, "Vzz_axis": "at 87° to the line to its nearest atom, an H", "isotope": "14N", "quadrupole_coupling_size_MHz": 3.68, "highest_NQR_line_MHz": 3.21}, "N2": {"Vzz_1e21_V_per_m2": -7.5, "asymmetry": 0.43, "Vzz_axis": "at 87° to the line to its nearest atom, an H", "isotope": "14N", "quadrupole_coupling_size_MHz": 3.71, "highest_NQR_line_MHz": 3.18}, "N3": {"Vzz_1e21_V_per_m2": -11.4, "asymmetry": 0.6, "Vzz_axis": "at 81° to the line to its nearest atom, an H", "isotope": "14N", "quadrupole_coupling_size_MHz": 5.65, "highest_NQR_line_MHz": 5.08}, "N4": {"Vzz_1e21_V_per_m2": -11.5, "asymmetry": 0.75, "Vzz_axis": "at 62° to the line to its nearest atom, an H", "isotope": "14N", "quadrupole_coupling_size_MHz": 5.66, "highest_NQR_line_MHz": 5.31}}}, "structure": {"cell": {"a": 3.693, "b": 11.872, "c": 12.836, "beta": 107.19}, "sites": [["C", "4e", 0.042, 0.0769, 0.4665], ["C", "4e", 0.0561, 0.5417, 0.9356], ["C", "4e", 0.2642, 0.1158, 0.1556], ["H", "4e", 0.0233, 0.2651, 0.1758], ["H", "4e", 0.1327, 0.1745, 0.2903], ["H", "4e", 0.2106, 0.2158, 0.0205], ["H", "4e", 0.3035, 0.5093, 0.7693], ["H", "4e", 0.264, 0.1031, 0.8043], ["H", "4e", 0.3779, 0.0793, 0.0144], ["H", "4e", 0.3012, 0.6287, 0.6202], ["O", "4e", 0.0944, 0.1694, 0.4265], ["O", "4e", 0.1271, 0.9077, 0.358], ["N", "4e", 0.1427, 0.1921, 0.2129], ["N", "4e", 0.2694, 0.1372, 0.0547], ["N", "4e", 0.3839, 0.4838, 0.7026], ["N", "4e", 0.5034, 0.5675, 0.6427]], "relaxed_in": "r²SCAN+rVV10", "starting_structure": "a measured one from the Crystallography Open Database"}, "ground_state": {"method": "r²SCAN+rVV10", "program": "dft", "energy_above_hull_meV_per_atom": 181, "magnetic_order": "none"}, "notes_on_the_results": {"notes": ["By Löwdin's projections, N2's p orbital along the axis of Vzz holds 1.67 electrons, and the two across it 1.29 each on average; N3's p orbital along the axis of Vzz holds 1.68 electrons, and the two across it 1.16 each on average; N4's p orbital along the axis of Vzz holds 1.76 electrons, and the two across it 1.17 each on average. These counts move charge from anions to cations, so they compare only between sites with like neighbours, and to about 0.03 electron. In our tests such counts followed large changes of a gradient, but not always those of about 10%.", "The remaining notes are on the crystal's structure and ground state.", "Its volume ends 7% smaller and its cell's a ends 10% shorter than in the measured structure from which it began. The calculation leaves out thermal and zero-point expansion."]}, "run_times": {"this_property": ["r²SCAN+rVV10 single point with electric field gradients (64 atoms, 90 k-points): 36 s on 16 vCPUs (Intel Xeon).", "r²SCAN+rVV10 single point (64 atoms, 90 k-points): 50 s on 16 vCPUs (Intel Xeon).", "Together these used 23 vCPU-minutes."]}}